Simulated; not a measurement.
{"formula": "InGaMo2O8", "space_group": "P-3m1", "property": "effective masses", "method": {"name": "r²SCAN+U without spin–orbit coupling or phonons, as the bare bands' conductivity masses, averaged over each edge's carriers at 300 K", "program": "The DFT code and BoltzTraP2 26.3.1"}, "notes": ["A carrier's mass is the harmonic mean over directions.", "The distance to the next band is the least at one k-point, among the states within 0.1 eV of the edge.", "Values are capped at 50 mₑ. A heavier mass is only rough, and the interpolation's noise can make it far too light.", "The remaining notes are on the crystal's structure and ground state.", "In our tests on oxides, the gap in r²SCAN with a U missed measured ones by 0.5 eV on average, and was about as often too wide as too narrow."], "caution": "Some of these results are doubtful; see the notes after them.", "structure": {"cell": {"a": 5.658, "c": 7.205}, "sites": [["In", "1a", 0, 0, 0], ["Ga", "1b", 0, 0, 0.5], ["Mo", "2d", "1/3", "2/3", 0.2634], ["O", "2d", "1/3", "2/3", 0.0245], ["O", "6i", 0.1603, 0.8397, 0.3389]], "relaxed_in": "r²SCAN+U (U = 2.7 eV on Mo)", "starting_structure": "a calculated one from the Open Quantum Materials Database"}, "values": {"electron_mass_mₑ": 2.9, "electron_masses_by_direction_mₑ": {"in the ab plane": 2.4, "along c": 5.3}, "electron_density_of_states_mass_mₑ": 9.1, "effective_density_of_conduction_states_at_300_K_per_cm3": 6.9e+20, "conduction_bottom_at": "L", "distance_to_the_next_conduction_band_eV": 0.0, "hole_mass_mₑ": 4.9, "hole_masses_by_direction_mₑ": {"in the ab plane": "over 50", "along c": 1.7}, "hole_density_of_states_mass_mₑ": 12, "effective_density_of_valence_states_at_300_K_per_cm3": 1e+21, "valence_top_at": "A", "distance_to_the_next_valence_band_eV": 1.0}, "ground_state": {"method": "r²SCAN+U", "program": "dft", "energy_above_hull_meV_per_atom": 178, "magnetic_order": "none"}, "notes_on_the_results": {"notes": ["Holes, whose edge lies at A: 71 mₑ in the ab plane and 1.71 along c, with a harmonic mean of 4.91. Their density-of-states mass, with all bands and valleys, is 11.7 mₑ. At the edge's own wavevector, the next band lies 1.08 eV lower. Among the states within 0.1 eV of the edge, that vertical distance falls to about 1.00 eV.", "HSE06 puts the valence top at H, so the holes' masses may differ from these."], "on_the_method": {"known_error": "We have no test on bands as narrow as its holes', whose masses depend strongly on the functional and the U, and whose real carriers often hop as small polarons."}}, "run_times": {"this_property": ["r²SCAN+U single point with band energies, 2 runs (12 atoms, 240 k-points): 11 s (bands at 1 k-point) and 13 s (bands at 38 k-points) on 4 vCPUs (AMD EPYC).", "r²SCAN+U single point with band energies, 4 runs (12 atoms, 240 k-points): from 10 s (bands at 260 k-points) to 20 s (bands at 320 k-points) on 16 vCPUs (AMD EPYC), summing to 58 s.", "BoltzTraP2, band interpolation and Boltzmann transport (12 atoms, 5 bands, 491 irreducible k-points): 5 s on 4 vCPUs (Intel Xeon).", "Together these used 17 vCPU-minutes."]}}